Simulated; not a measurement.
{"material": "amorphous La₀.₆Ta₀.₄O₁.₉ on 4H-SiC", "family": "amorphous insulators on GaN and silicon carbide", "design": {"channel": "4H-SiC", "host": "La", "guest": "Ta", "share": 0.4, "nitrogen": 0}, "what": "one periodic stack of amorphous La₀.₆Ta₀.₄O₁.₉ and 4H-SiC(0001), with two interfaces", "formula": "La18Ta12C120H24O69Si120", "method": "Quenched from the melt with the learned potential PET-MAD, and partly relaxed in r²SCAN with the channel's inner planes held. The barriers use this stack's line-up, HSE06 edges for the channel, and dielectric-dependent PBE0 edges for the vibrating glass. The channel is two mirrored halves, whose backs are capped with hydrogen and face each other across a gap.", "check_against_measurements": {"summary": "Barriers for holes were compared with 18 photoemission values from three groups, mostly of simple oxides on GaN. A change of insulator within one group's values was 0.63 eV off, against 1.03 eV for predicting no change, but among the metal oxides alone it was hardly better than predicting no change. Barriers for electrons failed the same check (1.6 eV off, no better than no change), and oxynitrides, the interface's own dipole and the other properties are unchecked.", "properties": {"barrier for holes": {"bar": "missed, with an error in a change of 0.63 eV, where 0.5 was allowed and predicting no change gives 1.03", "least_change_taken_as_resolved": "0.65 eV"}}, "failed": {"barrier for electrons": "an error in a change of 1.63 eV, against a bar of 0.50 and 1.60 for predicting no change"}}, "known_limit": "Against 12 measured cases on GaN and SiC, ten of this method's conduction edges were within about 0.8 eV, as often high as low. MgO's was about 3 eV too low, and that of an oxide of Al and Ti 1.5 eV too high. So a change in the barrier for electrons between insulators was no better than predicting none.", "caveats": ["By our own rule, a cell is partly crystallised if its cations' strongest Bragg peak is over half a perfect crystal's. Glassy ones have 0.15 to 0.4 of it, and some lie between.", "The hybrid's gaps of these glasses can miss those of real films by about 2 eV either way. Silica's is 9.9 eV against a measured 8.9 (Afanas'ev and Stesmans, 2000), and MgO's barriers on GaN are 2.3 eV for holes and 0.1 for electrons, against a measured 1.2 and 2.8 (Supardan and colleagues, 2019)."], "quench_ps": 14.1, "partly_crystallised": false, "strongest_bragg_peak_of_the_cations": 0.36, "barriers_ev": {"electrons": 0.002, "holes": 2.735}, "r2scan_gap_at_one_k_point_ev": 2.14, "largest_force_left_ev_angstrom": 0.249, "structure_from_learned_potential": {"lattice_angstrom": [[9.228, 5.328, 0.0], [-9.228, 5.328, 0.0], [0.0, 0.0, 44.763]], "sites_fractional": [["Si", 0.9934, 0.4991, 0.6143], ["Si", 0.1646, 0.8374, 0.6135], ["Si", 0.0004, 0.0039, 0.6122], ["Si", 0.1639, 0.3375, 0.6092], ["Si", 0.3354, 0.6735, 0.6145], ["Si", 0.3286, 0.1685, 0.6109], ["Si", 0.4933, 0.502, 0.6101], ["Si", 0.6657, 0.8367, 0.6145], ["Si", 0.5005, 0.0032, 0.6122], ["Si", 0.6649, 0.3321, 0.6119], ["Si", 0.8291, 0.6668, 0.6143], ["Si", 0.8331, 0.17, 0.6123], ["C", 0.1633, 0.6681, 0.6008], ["C", 0.331, 0.0019, 0.5986], ["C", 0.1644, 0.1692, 0.5968], ["C", 0.3301, 0.5053, 0.597], ["C", 0.5011, 0.8365, 0.5985], ["C", 0.4981, 0.3343, 0.5985], ["C", 0.6647, 0.6692, 0.5992], ["C", 0.8323, 0.0021, 0.5992], ["C", 0.6668, 0.1683, 0.5976], ["C", 0.8304, 0.5017, 0.5989], ["C", 0.997, 0.8338, 0.5992], ["C", 0.9966, 0.3367, 0.5979], ["Si", 0.1659, 0.6668, 0.5572], ["Si", 0.3326, 0.9998, 0.5561], ["Si", 0.1661, 0.1666, 0.5553], ["Si", 0.333, 0.5018, 0.5555], ["Si", 0.5005, 0.8336, 0.5565], ["Si", 0.4999, 0.3333, 0.5559], ["Si", 0.6667, 0.6677, 0.5565], ["Si", 0.8326, 0.0001, 0.5565], ["Si", 0.6669, 0.1667, 0.5558], ["Si", 0.8332, 0.5006, 0.5565], ["Si", 0.9993, 0.8329, 0.5566], ["Si", 0.9989, 0.3342, 0.5558], ["C", 0.1667, 0.5, 0.542], ["C", 0.3333, 0.8333, 0.542], ["C", 0.1667, 1.0, 0.542], ["C", 0.3333, 0.3333, 0.542], ["C", 0.5, 0.6667, 0.542], ["C", 0.5, 0.1667, 0.542], ["C", 0.6667, 0.5, 0.542], ["C", 0.8333, 0.8333, 0.542], ["C", 0.6667, 1.0, 0.542], ["C", 0.8333, 0.3333, 0.542], ["C", 0.0, 0.6667, 0.542], ["C", 0.0, 0.1667, 0.542], ["Si", 0.1667, 0.5, 0.4997], ["Si", 0.3333, 0.8333, 0.4997], ["Si", 0.1667, 1.0, 0.4997], ["Si", 0.3333, 0.3333, 0.4997], ["Si", 0.5, 0.6667, 0.4997], ["Si", 0.5, 0.1667, 0.4997], ["Si", 0.6667, 0.5, 0.4997], ["Si", 0.8333, 0.8333, 0.4997], ["Si", 0.6667, 1.0, 0.4997], ["Si", 0.8333, 0.3333, 0.4997], ["Si", 0.0, 0.6667, 0.4997], ["Si", 0.0, 0.1667, 0.4997], ["C", 0.1667, 0.6667, 0.4856], ["C", 0.3333, 0.0, 0.4856], ["C", 0.1667, 0.1667, 0.4856], ["C", 0.3333, 0.5, 0.4856], ["C", 0.5, 0.8333, 0.4856], ["C", 0.5, 0.3333, 0.4856], ["C", 0.6667, 0.6667, 0.4856], ["C", 0.8333, 0.0, 0.4856], ["C", 0.6667, 0.1667, 0.4856], ["C", 0.8333, 0.5, 0.4856], ["C", 0.0, 0.8333, 0.4856], ["C", 0.0, 0.3333, 0.4856], ["Si", 0.1667, 0.6667, 0.4435], ["Si", 0.3333, 0.0, 0.4435], ["Si", 0.1667, 0.1667, 0.4435], ["Si", 0.3333, 0.5, 0.4435], ["Si", 0.5, 0.8333, 0.4435], ["Si", 0.5, 0.3333, 0.4435], ["Si", 0.6667, 0.6667, 0.4435], ["Si", 0.8333, 0.0, 0.4435], ["Si", 0.6667, 0.1667, 0.4435], ["Si", 0.8333, 0.5, 0.4435], ["Si", 0.0, 0.8333, 0.4435], ["Si", 0.0, 0.3333, 0.4435], ["C", 1.0, 0.5, 0.4295], ["C", 0.1667, 0.8333, 0.4295], ["C", 0.0, 0.0, 0.4295], ["C", 0.1667, 0.3333, 0.4295], ["C", 0.3333, 0.6667, 0.4295], ["C", 0.3333, 0.1667, 0.4295], ["C", 0.5, 0.5, 0.4295], ["C", 0.6667, 0.8333, 0.4295], ["C", 0.5, 1.0, 0.4295], ["C", 0.6667, 0.3333, 0.4295], ["C", 0.8333, 0.6667, 0.4295], ["C", 0.8333, 0.1667, 0.4295], ["Si", 1.0, 0.5, 0.3872], ["Si", 0.1667, 0.8333, 0.3872], ["Si", 0.0, 0.0, 0.3872], ["Si", 0.1667, 0.3333, 0.3872], ["Si", 0.3333, 0.6667, 0.3872], ["Si", 0.3333, 0.1667, 0.3872], ["Si", 0.5, 0.5, 0.3872], ["Si", 0.6667, 0.8333, 0.3872], ["Si", 0.5, 1.0, 0.3872], ["Si", 0.6667, 0.3333, 0.3872], ["Si", 0.8333, 0.6667, 0.3872], ["Si", 0.8333, 0.1667, 0.3872], ["C", 0.1667, 0.6667, 0.3731], ["C", 0.3333, 0.0, 0.3731], ["C", 0.1667, 0.1667, 0.3731], ["C", 0.3333, 0.5, 0.3731], ["C", 0.5, 0.8333, 0.3731], ["C", 0.5, 0.3333, 0.3731], ["C", 0.6667, 0.6667, 0.3731], ["C", 0.8333, 0.0, 0.3731], ["C", 0.6667, 0.1667, 0.3731], ["C", 0.8333, 0.5, 0.3731], ["C", 0.0, 0.8333, 0.3731], ["C", 0.0, 0.3333, 0.3731], ["H", 0.1667, 0.6667, 0.3492], ["H", 0.3333, 0.0, 0.3492], ["H", 0.1667, 0.1667, 0.3492], ["H", 0.3333, 0.5, 0.3492], ["H", 0.5, 0.8333, 0.3492], ["H", 0.5, 0.3333, 0.3492], ["H", 0.6667, 0.6667, 0.3492], ["H", 0.8333, 0.0, 0.3492], ["H", 0.6667, 0.1667, 0.3492], ["H", 0.8333, 0.5, 0.3492], ["H", 0.0, 0.8333, 0.3492], ["H", 0.0, 0.3333, 0.3492], ["Si", 0.0019, 0.503, 0.9993], ["Si", 0.1674, 0.8375, 0.9995], ["Si", 0.0044, 0.0033, 0.9988], ["Si", 0.1617, 0.3335, 0.9983], ["Si", 0.3345, 0.673, 0.9986], ["Si", 0.3387, 0.1777, 0.0003], ["Si", 0.5011, 0.5036, 0.9998], ["Si", 0.6643, 0.8353, 0.0004], ["Si", 0.4975, 0.0066, 0.9998], ["Si", 0.6732, 0.3337, 0.9996], ["Si", 0.8337, 0.6686, 0.9974], ["Si", 0.8297, 0.1603, 0.001], ["C", 0.1678, 0.6699, 0.0131], ["C", 0.3316, 0.0052, 0.0139], ["C", 0.1677, 0.171, 0.0133], ["C", 0.3316, 0.5023, 0.0124], ["C", 0.4986, 0.8378, 0.0136], ["C", 0.5072, 0.3396, 0.0138], ["C", 0.6681, 0.669, 0.0131], ["C", 0.8353, 0.9977, 0.0142], ["C", 0.6665, 0.1669, 0.0145], ["C", 0.8359, 0.5041, 0.0129], ["C", 0.9993, 0.834, 0.0128], ["C", 0.9972, 0.3335, 0.0134], ["Si", 0.167, 0.6672, 0.0559], ["Si", 0.3328, 0.0008, 0.0561], ["Si", 0.1665, 0.1674, 0.0559], ["Si", 0.3328, 0.5003, 0.0556], ["Si", 0.4995, 0.834, 0.056], ["Si", 0.5016, 0.3345, 0.0561], ["Si", 0.6674, 0.667, 0.0558], ["Si", 0.8339, 0.9994, 0.0563], ["Si", 0.6664, 0.1667, 0.0564], ["Si", 0.8338, 0.501, 0.0558], ["Si", 0.9995, 0.8332, 0.0557], ["Si", 0.9997, 0.3335, 0.0559], ["C", 0.1667, 0.5, 0.0702], ["C", 0.3333, 0.8333, 0.0702], ["C", 0.1667, 1.0, 0.0702], ["C", 0.3333, 0.3333, 0.0702], ["C", 0.5, 0.6667, 0.0702], ["C", 0.5, 0.1667, 0.0702], ["C", 0.6667, 0.5, 0.0702], ["C", 0.8333, 0.8333, 0.0702], ["C", 0.6667, 1.0, 0.0702], ["C", 0.8333, 0.3333, 0.0702], ["C", 0.0, 0.6667, 0.0702], ["C", 0.0, 0.1667, 0.0702], ["Si", 0.1667, 0.5, 0.1125], ["Si", 0.3333, 0.8333, 0.1125], ["Si", 0.1667, 1.0, 0.1125], ["Si", 0.3333, 0.3333, 0.1125], ["Si", 0.5, 0.6667, 0.1125], ["Si", 0.5, 0.1667, 0.1125], ["Si", 0.6667, 0.5, 0.1125], ["Si", 0.8333, 0.8333, 0.1125], ["Si", 0.6667, 1.0, 0.1125], ["Si", 0.8333, 0.3333, 0.1125], ["Si", 0.0, 0.6667, 0.1125], ["Si", 0.0, 0.1667, 0.1125], ["C", 0.1667, 0.6667, 0.1266], ["C", 0.3333, 0.0, 0.1266], ["C", 0.1667, 0.1667, 0.1266], ["C", 0.3333, 0.5, 0.1266], ["C", 0.5, 0.8333, 0.1266], ["C", 0.5, 0.3333, 0.1266], ["C", 0.6667, 0.6667, 0.1266], ["C", 0.8333, 0.0, 0.1266], ["C", 0.6667, 0.1667, 0.1266], ["C", 0.8333, 0.5, 0.1266], ["C", 0.0, 0.8333, 0.1266], ["C", 0.0, 0.3333, 0.1266], ["Si", 0.1667, 0.6667, 0.1688], ["Si", 0.3333, 0.0, 0.1688], ["Si", 0.1667, 0.1667, 0.1688], ["Si", 0.3333, 0.5, 0.1688], ["Si", 0.5, 0.8333, 0.1688], ["Si", 0.5, 0.3333, 0.1688], ["Si", 0.6667, 0.6667, 0.1688], ["Si", 0.8333, 0.0, 0.1688], ["Si", 0.6667, 0.1667, 0.1688], ["Si", 0.8333, 0.5, 0.1688], ["Si", 0.0, 0.8333, 0.1688], ["Si", 0.0, 0.3333, 0.1688], ["C", 1.0, 0.5, 0.1827], ["C", 0.1667, 0.8333, 0.1827], ["C", 0.0, 0.0, 0.1827], ["C", 0.1667, 0.3333, 0.1827], ["C", 0.3333, 0.6667, 0.1827], ["C", 0.3333, 0.1667, 0.1827], ["C", 0.5, 0.5, 0.1827], ["C", 0.6667, 0.8333, 0.1827], ["C", 0.5, 1.0, 0.1827], ["C", 0.6667, 0.3333, 0.1827], ["C", 0.8333, 0.6667, 0.1827], ["C", 0.8333, 0.1667, 0.1827], ["Si", 1.0, 0.5, 0.225], ["Si", 0.1667, 0.8333, 0.225], ["Si", 0.0, 0.0, 0.225], ["Si", 0.1667, 0.3333, 0.225], ["Si", 0.3333, 0.6667, 0.225], ["Si", 0.3333, 0.1667, 0.225], ["Si", 0.5, 0.5, 0.225], ["Si", 0.6667, 0.8333, 0.225], ["Si", 0.5, 1.0, 0.225], ["Si", 0.6667, 0.3333, 0.225], ["Si", 0.8333, 0.6667, 0.225], ["Si", 0.8333, 0.1667, 0.225], ["C", 0.1667, 0.6667, 0.2391], ["C", 0.3333, 0.0, 0.2391], ["C", 0.1667, 0.1667, 0.2391], ["C", 0.3333, 0.5, 0.2391], ["C", 0.5, 0.8333, 0.2391], ["C", 0.5, 0.3333, 0.2391], ["C", 0.6667, 0.6667, 0.2391], ["C", 0.8333, 0.0, 0.2391], ["C", 0.6667, 0.1667, 0.2391], ["C", 0.8333, 0.5, 0.2391], ["C", 0.0, 0.8333, 0.2391], ["C", 0.0, 0.3333, 0.2391], ["H", 0.1667, 0.6667, 0.263], ["H", 0.3333, 0.0, 0.263], ["H", 0.1667, 0.1667, 0.263], ["H", 0.3333, 0.5, 0.263], ["H", 0.5, 0.8333, 0.263], ["H", 0.5, 0.3333, 0.263], ["H", 0.6667, 0.6667, 0.263], ["H", 0.8333, 0.0, 0.263], ["H", 0.6667, 0.1667, 0.263], ["H", 0.8333, 0.5, 0.263], ["H", 0.0, 0.8333, 0.263], ["H", 0.0, 0.3333, 0.263], ["O", 0.298, 0.044, 0.8571], ["O", 0.4878, 0.0166, 0.9634], ["O", 0.7606, 0.0467, 0.9058], ["O", 0.9447, 0.5209, 0.8002], ["O", 0.0038, 0.8853, 0.6989], ["O", 0.5576, 0.7025, 0.9016], ["O", 0.654, 0.833, 0.9638], ["O", 0.721, 0.1533, 0.7023], ["O", 0.5885, 0.15, 0.7716], ["La", 0.4479, 0.8716, 0.6869], ["O", 0.9675, 0.4814, 0.6512], ["O", 0.504, 0.0113, 0.6479], ["O", 0.6922, 0.331, 0.9627], ["O", 0.168, 0.3384, 0.6456], ["Ta", 0.133, 0.3316, 0.8638], ["Ta", 0.7503, 0.0628, 0.8643], ["La", 0.554, 0.673, 0.8494], ["O", 0.0051, 0.506, 0.9622], ["O", 0.3522, 0.7136, 0.8466], ["O", 0.1019, 0.4326, 0.895], ["O", 0.0106, 0.9999, 0.7976], ["O", 0.7617, 0.9109, 0.8437], ["O", 0.5798, 0.4607, 0.8608], ["O", 0.246, 0.2417, 0.8368], ["O", 0.8177, 0.1364, 0.965], ["Ta", 0.8502, 0.6287, 0.7806], ["O", 0.3101, 0.1733, 0.648], ["O", 0.8275, 0.2568, 0.8548], ["La", 0.5197, 0.2937, 0.7335], ["O", 0.8319, 0.6673, 0.9595], ["O", 0.6167, 0.7998, 0.7153], ["O", 0.7694, 0.757, 0.7687], ["O", 0.1222, 0.4336, 0.7614], ["O", 0.2934, 0.844, 0.9012], ["La", 0.9792, 0.6579, 0.6931], ["O", 0.3193, 0.3861, 0.8819], ["O", 0.4407, 0.2307, 0.901], ["O", 0.5011, 0.5073, 0.9627], ["Ta", 0.4507, 0.112, 0.7997], ["Ta", 0.3133, 0.8638, 0.859], ["O", 0.8346, 0.4849, 0.9022], ["Ta", 0.8408, 0.98, 0.7764], ["O", 0.9916, 0.1371, 0.8682], ["O", 0.204, 0.6929, 0.7046], ["O", 0.4751, 0.3639, 0.6912], ["O", 0.9142, 0.0609, 0.7402], ["La", 0.8182, 0.4738, 0.849], ["O", 0.0088, 0.8627, 0.9008], ["O", 0.016, 0.0043, 0.9617], ["O", 0.5405, 0.2452, 0.8312], ["La", 0.624, 0.4381, 0.9299], ["O", 0.3061, 0.4834, 0.6997], ["O", 0.8222, 0.6606, 0.6509], ["O", 0.6742, 0.8393, 0.6515], ["O", 0.3529, 0.2034, 0.9641], ["La", 0.8576, 0.324, 0.7611], ["O", 0.705, 0.4464, 0.77], ["Ta", 0.19, 0.5298, 0.7224], ["O", 0.3468, 0.1778, 0.7779], ["O", 0.8404, 0.1828, 0.6493], ["La", 0.892, 0.3, 0.9314], ["O", 0.1669, 0.1766, 0.696], ["O", 0.9935, 0.4072, 0.7084], ["O", 0.1493, 0.3343, 0.9614], ["O", 0.3374, 0.6827, 0.9612], ["La", 0.2267, 0.6408, 0.7994], ["La", 0.0134, 0.9165, 0.8469], ["O", 0.1656, 0.857, 0.6509], ["Ta", 0.8021, 0.3155, 0.6772], ["O", 0.3496, 0.6906, 0.6502], ["La", 0.0457, 0.6742, 0.924], ["La", 0.5134, 0.8875, 0.9287], ["Ta", 0.3037, 0.3379, 0.673], ["La", 0.8269, 0.867, 0.9299], ["O", 0.8937, 0.1688, 0.7918], ["O", 0.0134, 0.0137, 0.6485], ["O", 0.4547, 0.6115, 0.7959], ["Ta", 0.4119, 0.2704, 0.8618], ["O", 0.3552, 0.677, 0.748], ["O", 0.6365, 0.8974, 0.7753], ["O", 0.1386, 0.414, 0.8269], ["O", 0.3476, 0.9143, 0.8096], ["O", 0.5355, 0.5341, 0.739], ["La", 0.6284, 0.6243, 0.6852], ["Ta", 0.1776, 0.0085, 0.6788], ["O", 0.9826, 0.6712, 0.7501], ["O", 0.839, 0.6835, 0.823], ["La", 0.8591, 0.0192, 0.6879], ["O", 0.4674, 0.4911, 0.6463], ["O", 0.6714, 0.3184, 0.6485], ["Ta", 0.5455, 0.697, 0.7578], ["O", 0.1664, 0.8404, 0.9625], ["O", 0.5488, 0.987, 0.8633], ["La", 0.3225, 0.4998, 0.9311], ["O", 0.1163, 0.7483, 0.8496], ["La", 0.2382, 0.0395, 0.9307], ["O", 0.3282, 0.0268, 0.7023], ["O", 0.758, 0.4323, 0.7039], ["La", 0.1645, 0.2554, 0.7891]]}, "structure_after_r2scan": {"lattice_angstrom": [[9.228, 5.328, 0.0], [-9.228, 5.328, 0.0], [0.0, 0.0, 44.763]], "sites_fractional": [["Si", 0.997, 0.4968, 0.6137], ["Si", 0.1663, 0.8338, 0.6128], ["Si", 0.0023, 0.0, 0.6123], ["Si", 0.1674, 0.334, 0.6104], ["Si", 0.3352, 0.6687, 0.6139], ["Si", 0.3308, 0.1646, 0.6105], ["Si", 0.4969, 0.4986, 0.611], ["Si", 0.6665, 0.8332, 0.6152], ["Si", 0.5013, 1.0, 0.6125], ["Si", 0.667, 0.3294, 0.6115], ["Si", 0.8332, 0.6649, 0.6143], ["Si", 0.8346, 0.166, 0.6127], ["C", 0.1648, 0.6652, 0.6002], ["C", 0.3329, 0.9989, 0.5984], ["C", 0.1662, 0.1664, 0.5971], ["C", 0.3329, 0.5017, 0.5976], ["C", 0.5019, 0.8334, 0.5989], ["C", 0.5002, 0.3316, 0.5985], ["C", 0.6667, 0.6666, 0.5999], ["C", 0.8335, 0.9988, 0.5997], ["C", 0.6683, 0.1652, 0.5979], ["C", 0.8328, 0.499, 0.5989], ["C", 0.9993, 0.8316, 0.5989], ["C", 0.9995, 0.3332, 0.5986], ["Si", 0.166, 0.6662, 0.5568], ["Si", 0.3329, 0.9994, 0.556], ["Si", 0.1663, 0.1663, 0.5555], ["Si", 0.3334, 0.501, 0.5558], ["Si", 0.5008, 0.8331, 0.5566], ["Si", 0.5002, 0.3329, 0.5559], ["Si", 0.6668, 0.6672, 0.5568], ["Si", 0.8328, 0.9995, 0.5567], ["Si", 0.6672, 0.1661, 0.5559], ["Si", 0.8335, 0.5001, 0.5564], ["Si", 0.9997, 0.8327, 0.5564], ["Si", 0.9995, 0.3335, 0.5561], ["C", 0.1667, 0.5, 0.542], ["C", 0.3333, 0.8333, 0.542], ["C", 0.1667, 1.0, 0.542], ["C", 0.3333, 0.3333, 0.542], ["C", 0.5, 0.6667, 0.542], ["C", 0.5, 0.1667, 0.542], ["C", 0.6667, 0.5, 0.542], ["C", 0.8333, 0.8333, 0.542], ["C", 0.6667, 1.0, 0.542], ["C", 0.8333, 0.3333, 0.542], ["C", 0.0, 0.6667, 0.542], ["C", 0.0, 0.1667, 0.542], ["Si", 0.1667, 0.5, 0.4997], ["Si", 0.3333, 0.8333, 0.4997], ["Si", 0.1667, 1.0, 0.4997], ["Si", 0.3333, 0.3333, 0.4997], ["Si", 0.5, 0.6667, 0.4997], ["Si", 0.5, 0.1667, 0.4997], ["Si", 0.6667, 0.5, 0.4997], ["Si", 0.8333, 0.8333, 0.4997], ["Si", 0.6667, 1.0, 0.4997], ["Si", 0.8333, 0.3333, 0.4997], ["Si", 0.0, 0.6667, 0.4997], ["Si", 0.0, 0.1667, 0.4997], ["C", 0.1667, 0.6667, 0.4856], ["C", 0.3333, 0.0, 0.4856], ["C", 0.1667, 0.1667, 0.4856], ["C", 0.3333, 0.5, 0.4856], ["C", 0.5, 0.8333, 0.4856], ["C", 0.5, 0.3333, 0.4856], ["C", 0.6667, 0.6667, 0.4856], ["C", 0.8333, 0.0, 0.4856], ["C", 0.6667, 0.1667, 0.4856], ["C", 0.8333, 0.5, 0.4856], ["C", 0.0, 0.8333, 0.4856], ["C", 0.0, 0.3333, 0.4856], ["Si", 0.1667, 0.6667, 0.4435], ["Si", 0.3333, 0.0, 0.4435], ["Si", 0.1667, 0.1667, 0.4435], ["Si", 0.3333, 0.5, 0.4435], ["Si", 0.5, 0.8333, 0.4435], ["Si", 0.5, 0.3333, 0.4435], ["Si", 0.6667, 0.6667, 0.4435], ["Si", 0.8333, 0.0, 0.4435], ["Si", 0.6667, 0.1667, 0.4435], ["Si", 0.8333, 0.5, 0.4435], ["Si", 0.0, 0.8333, 0.4435], ["Si", 0.0, 0.3333, 0.4435], ["C", 1.0, 0.5, 0.4295], ["C", 0.1667, 0.8333, 0.4295], ["C", 0.0, 0.0, 0.4295], ["C", 0.1667, 0.3333, 0.4295], ["C", 0.3333, 0.6667, 0.4295], ["C", 0.3333, 0.1667, 0.4295], ["C", 0.5, 0.5, 0.4295], ["C", 0.6667, 0.8333, 0.4295], ["C", 0.5, 1.0, 0.4295], ["C", 0.6667, 0.3333, 0.4295], ["C", 0.8333, 0.6667, 0.4295], ["C", 0.8333, 0.1667, 0.4295], ["Si", 1.0, 0.5, 0.3872], ["Si", 0.1667, 0.8333, 0.3872], ["Si", 0.0, 0.0, 0.3872], ["Si", 0.1667, 0.3333, 0.3872], ["Si", 0.3333, 0.6667, 0.3872], ["Si", 0.3333, 0.1667, 0.3872], ["Si", 0.5, 0.5, 0.3872], ["Si", 0.6667, 0.8333, 0.3872], ["Si", 0.5, 1.0, 0.3872], ["Si", 0.6667, 0.3333, 0.3872], ["Si", 0.8333, 0.6667, 0.3872], ["Si", 0.8333, 0.1667, 0.3872], ["C", 0.1667, 0.6667, 0.3731], ["C", 0.3333, 0.0, 0.3731], ["C", 0.1667, 0.1667, 0.3731], ["C", 0.3333, 0.5, 0.3731], ["C", 0.5, 0.8333, 0.3731], ["C", 0.5, 0.3333, 0.3731], ["C", 0.6667, 0.6667, 0.3731], ["C", 0.8333, 0.0, 0.3731], ["C", 0.6667, 0.1667, 0.3731], ["C", 0.8333, 0.5, 0.3731], ["C", 0.0, 0.8333, 0.3731], ["C", 0.0, 0.3333, 0.3731], ["H", 0.1667, 0.6667, 0.3492], ["H", 0.3333, 0.0, 0.3492], ["H", 0.1667, 0.1667, 0.3492], ["H", 0.3333, 0.5, 0.3492], ["H", 0.5, 0.8333, 0.3492], ["H", 0.5, 0.3333, 0.3492], ["H", 0.6667, 0.6667, 0.3492], ["H", 0.8333, 0.0, 0.3492], ["H", 0.6667, 0.1667, 0.3492], ["H", 0.8333, 0.5, 0.3492], ["H", 0.0, 0.8333, 0.3492], ["H", 0.0, 0.3333, 0.3492], ["Si", 0.9992, 0.4994, 0.9998], ["Si", 0.1661, 0.8363, 1.0], ["Si", 0.0028, 0.003, 0.9983], ["Si", 0.1669, 0.3354, 0.9981], ["Si", 0.3326, 0.67, 0.9983], ["Si", 0.3352, 0.1738, 0.0016], ["Si", 0.5027, 0.4991, 0.9993], ["Si", 0.6642, 0.8328, 0.9989], ["Si", 0.4936, 0.0047, 0.0013], ["Si", 0.6681, 0.3322, 0.0007], ["Si", 0.8336, 0.6651, 0.9982], ["Si", 0.8238, 0.1598, 0.0004], ["C", 0.1663, 0.6679, 0.0132], ["C", 0.3288, 0.0024, 0.015], ["C", 0.1655, 0.1698, 0.0136], ["C", 0.3344, 0.5022, 0.0123], ["C", 0.4987, 0.836, 0.013], ["C", 0.5034, 0.3361, 0.0148], ["C", 0.6675, 0.6676, 0.0128], ["C", 0.8328, 0.9978, 0.0131], ["C", 0.6636, 0.1655, 0.0151], ["C", 0.8343, 0.5011, 0.0137], ["C", 0.9983, 0.8338, 0.0129], ["C", 0.9968, 0.3305, 0.0127], ["Si", 0.1667, 0.6669, 0.0558], ["Si", 0.3322, 0.0002, 0.0566], ["Si", 0.1658, 0.1672, 0.0559], ["Si", 0.3334, 0.5003, 0.0554], ["Si", 0.4998, 0.8337, 0.0557], ["Si", 0.5008, 0.3341, 0.0565], ["Si", 0.6671, 0.6669, 0.0556], ["Si", 0.8333, 0.9992, 0.0557], ["Si", 0.666, 0.1664, 0.0567], ["Si", 0.8336, 0.5006, 0.056], ["Si", 0.9993, 0.8332, 0.0556], ["Si", 0.9994, 0.3324, 0.0556], ["C", 0.1667, 0.5, 0.0702], ["C", 0.3333, 0.8333, 0.0702], ["C", 0.1667, 1.0, 0.0702], ["C", 0.3333, 0.3333, 0.0702], ["C", 0.5, 0.6667, 0.0702], ["C", 0.5, 0.1667, 0.0702], ["C", 0.6667, 0.5, 0.0702], ["C", 0.8333, 0.8333, 0.0702], ["C", 0.6667, 1.0, 0.0702], ["C", 0.8333, 0.3333, 0.0702], ["C", 0.0, 0.6667, 0.0702], ["C", 0.0, 0.1667, 0.0702], ["Si", 0.1667, 0.5, 0.1125], ["Si", 0.3333, 0.8333, 0.1125], ["Si", 0.1667, 1.0, 0.1125], ["Si", 0.3333, 0.3333, 0.1125], ["Si", 0.5, 0.6667, 0.1125], ["Si", 0.5, 0.1667, 0.1125], ["Si", 0.6667, 0.5, 0.1125], ["Si", 0.8333, 0.8333, 0.1125], ["Si", 0.6667, 1.0, 0.1125], ["Si", 0.8333, 0.3333, 0.1125], ["Si", 0.0, 0.6667, 0.1125], ["Si", 0.0, 0.1667, 0.1125], ["C", 0.1667, 0.6667, 0.1266], ["C", 0.3333, 0.0, 0.1266], ["C", 0.1667, 0.1667, 0.1266], ["C", 0.3333, 0.5, 0.1266], ["C", 0.5, 0.8333, 0.1266], ["C", 0.5, 0.3333, 0.1266], ["C", 0.6667, 0.6667, 0.1266], ["C", 0.8333, 0.0, 0.1266], ["C", 0.6667, 0.1667, 0.1266], ["C", 0.8333, 0.5, 0.1266], ["C", 0.0, 0.8333, 0.1266], ["C", 0.0, 0.3333, 0.1266], ["Si", 0.1667, 0.6667, 0.1688], ["Si", 0.3333, 0.0, 0.1688], ["Si", 0.1667, 0.1667, 0.1688], ["Si", 0.3333, 0.5, 0.1688], ["Si", 0.5, 0.8333, 0.1688], ["Si", 0.5, 0.3333, 0.1688], ["Si", 0.6667, 0.6667, 0.1688], ["Si", 0.8333, 0.0, 0.1688], ["Si", 0.6667, 0.1667, 0.1688], ["Si", 0.8333, 0.5, 0.1688], ["Si", 0.0, 0.8333, 0.1688], ["Si", 0.0, 0.3333, 0.1688], ["C", 1.0, 0.5, 0.1827], ["C", 0.1667, 0.8333, 0.1827], ["C", 0.0, 0.0, 0.1827], ["C", 0.1667, 0.3333, 0.1827], ["C", 0.3333, 0.6667, 0.1827], ["C", 0.3333, 0.1667, 0.1827], ["C", 0.5, 0.5, 0.1827], ["C", 0.6667, 0.8333, 0.1827], ["C", 0.5, 1.0, 0.1827], ["C", 0.6667, 0.3333, 0.1827], ["C", 0.8333, 0.6667, 0.1827], ["C", 0.8333, 0.1667, 0.1827], ["Si", 1.0, 0.5, 0.225], ["Si", 0.1667, 0.8333, 0.225], ["Si", 0.0, 0.0, 0.225], ["Si", 0.1667, 0.3333, 0.225], ["Si", 0.3333, 0.6667, 0.225], ["Si", 0.3333, 0.1667, 0.225], ["Si", 0.5, 0.5, 0.225], ["Si", 0.6667, 0.8333, 0.225], ["Si", 0.5, 1.0, 0.225], ["Si", 0.6667, 0.3333, 0.225], ["Si", 0.8333, 0.6667, 0.225], ["Si", 0.8333, 0.1667, 0.225], ["C", 0.1667, 0.6667, 0.2391], ["C", 0.3333, 0.0, 0.2391], ["C", 0.1667, 0.1667, 0.2391], ["C", 0.3333, 0.5, 0.2391], ["C", 0.5, 0.8333, 0.2391], ["C", 0.5, 0.3333, 0.2391], ["C", 0.6667, 0.6667, 0.2391], ["C", 0.8333, 0.0, 0.2391], ["C", 0.6667, 0.1667, 0.2391], ["C", 0.8333, 0.5, 0.2391], ["C", 0.0, 0.8333, 0.2391], ["C", 0.0, 0.3333, 0.2391], ["H", 0.1667, 0.6667, 0.263], ["H", 0.3333, 0.0, 0.263], ["H", 0.1667, 0.1667, 0.263], ["H", 0.3333, 0.5, 0.263], ["H", 0.5, 0.8333, 0.263], ["H", 0.5, 0.3333, 0.263], ["H", 0.6667, 0.6667, 0.263], ["H", 0.8333, 0.0, 0.263], ["H", 0.6667, 0.1667, 0.263], ["H", 0.8333, 0.5, 0.263], ["H", 0.0, 0.8333, 0.263], ["H", 0.0, 0.3333, 0.263], ["O", 0.3301, 0.9972, 0.862], ["O", 0.4751, 0.0157, 0.9651], ["O", 0.8109, 0.0439, 0.9063], ["O", 0.9907, 0.4941, 0.8003], ["O", 0.0131, 0.8711, 0.6987], ["O", 0.6121, 0.6413, 0.9014], ["O", 0.658, 0.8301, 0.9617], ["O", 0.7249, 0.1741, 0.706], ["O", 0.6226, 0.1058, 0.7713], ["La", 0.4637, 0.8504, 0.6841], ["O", 0.9778, 0.4784, 0.6513], ["O", 0.5045, 0.0055, 0.6484], ["O", 0.676, 0.3291, 0.9645], ["O", 0.1777, 0.3326, 0.6469], ["Ta", 0.1943, 0.2933, 0.8662], ["Ta", 0.7953, 0.0367, 0.8646], ["La", 0.6109, 0.6369, 0.8474], ["O", 0.0033, 0.4969, 0.963], ["O", 0.4028, 0.6778, 0.8482], ["O", 0.1642, 0.4073, 0.8943], ["O", 0.0516, 0.9665, 0.7965], ["O", 0.8113, 0.875, 0.8492], ["O", 0.6261, 0.4153, 0.8635], ["O", 0.3034, 0.2122, 0.8391], ["O", 0.7986, 0.1393, 0.9639], ["Ta", 0.8915, 0.5932, 0.7804], ["O", 0.3165, 0.1642, 0.648], ["O", 0.8641, 0.2251, 0.8529], ["La", 0.5573, 0.2623, 0.7323], ["O", 0.8346, 0.6603, 0.9608], ["O", 0.6436, 0.7696, 0.7187], ["O", 0.8057, 0.7203, 0.7691], ["O", 0.1552, 0.3942, 0.7626], ["O", 0.3489, 0.7947, 0.9032], ["La", 0.024, 0.6571, 0.694], ["O", 0.3547, 0.3079, 0.8909], ["O", 0.5087, 0.1799, 0.9032], ["O", 0.5116, 0.4953, 0.9625], ["Ta", 0.4824, 0.0685, 0.7988], ["Ta", 0.3568, 0.8215, 0.8616], ["O", 0.8913, 0.4676, 0.9035], ["Ta", 0.877, 0.943, 0.7768], ["O", 0.0383, 0.1082, 0.8698], ["O", 0.2421, 0.6869, 0.7105], ["O", 0.4786, 0.3364, 0.6933], ["O", 0.9171, 0.0401, 0.7406], ["La", 0.8858, 0.4553, 0.8516], ["O", 0.0398, 0.842, 0.9014], ["O", 0.0118, 0.005, 0.9612], ["O", 0.57, 0.1917, 0.8312], ["La", 0.658, 0.4367, 0.9263], ["O", 0.3306, 0.4775, 0.7004], ["O", 0.8333, 0.6599, 0.6508], ["O", 0.6726, 0.8367, 0.6526], ["O", 0.3424, 0.1942, 0.9656], ["La", 0.8884, 0.2698, 0.7619], ["O", 0.7546, 0.4104, 0.7666], ["Ta", 0.2152, 0.5126, 0.7257], ["O", 0.3857, 0.1447, 0.7772], ["O", 0.8404, 0.1759, 0.6503], ["La", 0.9621, 0.296, 0.9327], ["O", 0.174, 0.1652, 0.6959], ["O", 0.019, 0.4044, 0.7112], ["O", 0.1678, 0.3449, 0.961], ["O", 0.3334, 0.677, 0.9613], ["La", 0.2658, 0.6002, 0.8025], ["La", 0.0573, 0.8822, 0.8485], ["O", 0.1703, 0.8483, 0.6504], ["Ta", 0.8113, 0.3181, 0.6756], ["O", 0.3419, 0.6771, 0.6498], ["La", 0.0961, 0.6708, 0.9259], ["La", 0.5744, 0.9578, 0.9314], ["Ta", 0.3164, 0.3281, 0.6734], ["La", 0.839, 0.8355, 0.9288], ["O", 0.9268, 0.1241, 0.7955], ["O", 0.0161, 0.0055, 0.6487], ["O", 0.4905, 0.5657, 0.7977], ["Ta", 0.4631, 0.2227, 0.8653], ["O", 0.3864, 0.6467, 0.7529], ["O", 0.6745, 0.8519, 0.7831], ["O", 0.1918, 0.3767, 0.8293], ["O", 0.3763, 0.8739, 0.812], ["O", 0.5662, 0.4992, 0.7415], ["La", 0.6531, 0.5935, 0.687], ["Ta", 0.1876, 0.9999, 0.6788], ["O", 0.0282, 0.6629, 0.7511], ["O", 0.8767, 0.6488, 0.8236], ["La", 0.869, 0.9994, 0.6875], ["O", 0.4787, 0.4817, 0.6477], ["O", 0.6759, 0.3163, 0.6485], ["Ta", 0.5769, 0.6623, 0.7595], ["O", 0.1692, 0.8445, 0.963], ["O", 0.5923, 0.9548, 0.8652], ["La", 0.38, 0.5391, 0.9294], ["O", 0.154, 0.7011, 0.8548], ["La", 0.254, 0.0476, 0.9309], ["O", 0.3305, 0.0037, 0.7021], ["O", 0.7864, 0.4554, 0.6999], ["La", 0.2094, 0.2232, 0.7914]]}, "definitions": "The barrier for holes is the channel's valence edge less the insulator's, and that for electrons is the insulator's conduction edge less the channel's. By our own rule, the glass's valence edge passes over one filled level for every 20 anions, which in oxides usually puts it 0.2 to 0.7 eV under the highest, and with nitrogen can put it further. Its conduction edge passes over up to as many empty levels that are spread over fewer than ten atoms.", "run_times": ["r²SCAN and HSE06 on the channel's crystal (8 atoms): 8 s on 16 vCPUs (Intel Xeon).", "melt, quench and vibrations of the glass with PET-MAD, 6 runs (93 atoms): 707 to 1,874 s each on 4 vCPUs (AMD EPYC, Intel Xeon).", "r²SCAN relaxation of the glass in the DFT code, 6 runs (93 atoms): 169 to 746 s each on 16 vCPUs (AMD EPYC, Intel Xeon).", "levels of the glass in the DFT code, once with HSE06 and twice with dielectric-dependent PBE0, 6 runs (93 atoms): 213 to 417 s each on 16 vCPUs (AMD EPYC, Intel Xeon).", "melt and quench of the insulator on the channel with PET-MAD, 10 runs (267 atoms): 1,206 to 1,917 s each on 16 vCPUs (AMD EPYC).", "r²SCAN relaxation of the stack in the DFT code, 10 runs (363 atoms): 194 to 410 s each on 16 vCPUs (AMD EPYC, Intel Xeon)."]}